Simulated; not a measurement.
{"material": "amorphous Ca₀.₉Sc₀.₁O₁.₀₅ on Si", "family": "amorphous insulators on silicon, germanium and other cubic channels", "design": {"channel": "Si", "host": "Ca", "guest": "Sc", "share": 0.1, "nitrogen": 0}, "what": "one periodic stack of amorphous Ca₀.₉Sc₀.₁O₁.₀₅ and Si(001), with two interfaces", "formula": "Ca54Sc6O79Si88", "method": "A stack is periodic, with two abrupt interfaces on Si(001), and has no native oxide, interlayer, hydrogen or fixed charge. The insulator has just enough extra anions to take the electrons of the faces' cut bonds. The insulator was melted and quenched between the faces by the learned potential PET-MAD, with every mass set to 25 u, under restraints that keep the channel whole, its back bonds free of anions, the anions apart and the film unpolarised. Then r²SCAN relaxed it for up to about eight steps at one k-point, with the channel's inner planes held, and lined up the two sides by the potentials at their atoms. The insulator's edges are medians over 6 cells of the glass alone, which PET-MAD quenched and r²SCAN relaxed. They are from PBE0 with 1/ε∞ of exact exchange, in one snapshot of PET-MAD's zero-point and 300 K vibrations. The channel's edges are HSE06's at r²SCAN's lattice, with the valence edge raised as spin–orbit coupling raises r²SCAN's. The code is our DFT code, but for the channel's lattice and spin–orbit shift and the glass's ε∞, which are VASP's.", "check_against_measurements": {"summary": "This method failed its check, against internal photoemission from one group on 12 channels and photoemission from seven groups on silicon. Between channels, a change in the insulator's conduction edge over the channel's valence edge was 0.68 eV off (root mean square), where 0.5 was allowed and predicting no change gives 0.70. A change of insulator was 0.69 eV off for electrons, against 0.64, and 0.87 for holes, against 0.92. Without silica, both were about twice as far off as predicting no change. Against internal photoemission, the conduction edges of insulators other than silica lay 0.5 eV too low on silicon, on average, and 0.5 eV too high on germanium. Barriers for holes were 0.7 eV too high on average, and Al₂O₃'s and HfO₂'s on silicon 0.9 to 2.3 eV too high. Nine of the alloy channels weren't compared, SiGe among them. The channel's gap, which the barrier for electrons subtracts, is unchecked, as are the density, the permittivity and the bonds.", "properties": {}}, "caveats": ["The potential feels no long-range field, and it sets where the ions near the interface end up, and so the interface's dipole. Melting eight pairs again in r²SCAN moved their mean barriers by up to 0.7 eV, and the standard errors leave that out.", "A stack has a gap if r²SCAN gives it over 0.3 eV at its one k-point. The others are averaged in, and the mean is unsound if they are the majority.", "By our own rule, a cell is partly crystallised if its cations' strongest Bragg peak is over half a perfect crystal's. Glassy ones have 0.15 to 0.4 of it, and some lie between.", "The hybrid's gaps of these glasses can miss those of real films by about 2 eV either way. Silica's is 9.9 eV against a measured 8.9 (Afanas'ev and Stesmans, 2000)."], "this_stack": {"electron_barrier_ev": 1.107, "hole_barrier_ev": 2.748, "r2scan_gap_at_one_k_point_ev": 0.739}, "mean_of_all_stacks": {"electron_barrier_ev": 1.365, "hole_barrier_ev": 2.49, "percent_with_a_gap": 90.0}, "partly_crystallised": false, "strongest_bragg_peak_of_the_cations": 0.146, "mean_atom_of_the_channel_faces": {"bonds_to_insulator_anions": 2.062, "bonds_to_insulator_cations": 0.0, "bonds_along_the_face": 0.0, "share_with_under_four_bonds": 0.0}, "largest_force_left_ev_angstrom": 0.278, "quench_ps": 13.8, "structure_from_learned_potential": {"lattice_angstrom": [[10.88, 0.0, 0.0], [0.0, 10.88, 0.0], [0.0, 0.0, 35.394]], "sites_fractional": [["Si", 0.994, 0.9636, 0.3902], ["Si", 0.2655, 0.2621, 0.385], ["Si", 0.0234, 0.5279, 0.3829], ["Si", 0.238, 0.731, 0.3815], ["Si", 0.5371, 0.0244, 0.3843], ["Si", 0.7409, 0.2381, 0.3852], ["Si", 0.4683, 0.4786, 0.3878], ["Si", 0.7726, 0.7708, 0.3806], ["Si", 0.1266, 0.3749, 0.3467], ["Si", 0.3844, 0.1283, 0.3473], ["Si", 0.1277, 0.8738, 0.3456], ["Si", 0.3784, 0.6208, 0.3447], ["Si", 0.6232, 0.3781, 0.3494], ["Si", 0.8866, 0.1221, 0.3501], ["Si", 0.6323, 0.8811, 0.344], ["Si", 0.8825, 0.6305, 0.3438], ["Si", 0.0012, 0.2495, 0.3088], ["Si", 0.2545, 0.0034, 0.3088], ["Si", 0.0041, 0.7538, 0.3057], ["Si", 0.2496, 0.499, 0.3069], ["Si", 0.5035, 0.2541, 0.3078], ["Si", 0.7586, 0.0064, 0.3075], ["Si", 0.5026, 0.7519, 0.3077], ["Si", 0.7498, 0.5009, 0.3089], ["Si", 0.125, 0.125, 0.269], ["Si", 0.375, 0.375, 0.269], ["Si", 0.125, 0.625, 0.269], ["Si", 0.375, 0.875, 0.269], ["Si", 0.625, 0.125, 0.269], ["Si", 0.875, 0.375, 0.269], ["Si", 0.625, 0.625, 0.269], ["Si", 0.875, 0.875, 0.269], ["Si", 0.0, 0.0, 0.2305], ["Si", 0.25, 0.25, 0.2305], ["Si", 0.0, 0.5, 0.2305], ["Si", 0.25, 0.75, 0.2305], ["Si", 0.5, 0.0, 0.2305], ["Si", 0.75, 0.25, 0.2305], ["Si", 0.5, 0.5, 0.2305], ["Si", 0.75, 0.75, 0.2305], ["Si", 0.125, 0.375, 0.1921], ["Si", 0.375, 0.125, 0.1921], ["Si", 0.125, 0.875, 0.1921], ["Si", 0.375, 0.625, 0.1921], ["Si", 0.625, 0.375, 0.1921], ["Si", 0.875, 0.125, 0.1921], ["Si", 0.625, 0.875, 0.1921], ["Si", 0.875, 0.625, 0.1921], ["Si", 0.0, 0.25, 0.1537], ["Si", 0.25, 0.0, 0.1537], ["Si", 0.0, 0.75, 0.1537], ["Si", 0.25, 0.5, 0.1537], ["Si", 0.5, 0.25, 0.1537], ["Si", 0.75, 0.0, 0.1537], ["Si", 0.5, 0.75, 0.1537], ["Si", 0.75, 0.5, 0.1537], ["Si", 0.125, 0.125, 0.1153], ["Si", 0.375, 0.375, 0.1153], ["Si", 0.125, 0.625, 0.1153], ["Si", 0.375, 0.875, 0.1153], ["Si", 0.625, 0.125, 0.1153], ["Si", 0.875, 0.375, 0.1153], ["Si", 0.625, 0.625, 0.1153], ["Si", 0.875, 0.875, 0.1153], ["Si", 0.9964, 0.9995, 0.0766], ["Si", 0.2509, 0.2494, 0.0758], ["Si", 0.0001, 0.4988, 0.0755], ["Si", 0.2483, 0.7582, 0.078], ["Si", 0.4931, 0.0044, 0.0766], ["Si", 0.7458, 0.2562, 0.074], ["Si", 0.5017, 0.4981, 0.0745], ["Si", 0.7509, 0.7539, 0.0765], ["Si", 0.1281, 0.3755, 0.0356], ["Si", 0.3767, 0.1317, 0.0369], ["Si", 0.1245, 0.8791, 0.0379], ["Si", 0.3823, 0.6431, 0.041], ["Si", 0.6222, 0.377, 0.0298], ["Si", 0.8726, 0.1251, 0.0377], ["Si", 0.622, 0.8815, 0.0391], ["Si", 0.8797, 0.6325, 0.0375], ["Si", 0.0174, 0.2201, 0.9979], ["Si", 0.2295, 0.0246, 0.0011], ["Si", 0.0314, 0.7321, 0.9978], ["Si", 0.2505, 0.5323, 0.0047], ["Si", 0.5673, 0.2644, 0.9722], ["Si", 0.7298, 0.0165, 0.9998], ["Si", 0.5236, 0.7418, 0.9983], ["Si", 0.7387, 0.5337, 0.9968], ["O", 0.6354, 0.6439, 0.9865], ["Ca", 0.0025, 0.6244, 0.6239], ["Ca", 0.2985, 0.7825, 0.529], ["Ca", 0.6681, 0.447, 0.7789], ["O", 0.3303, 0.7658, 0.8833], ["Ca", 0.8872, 0.5581, 0.5424], ["Ca", 0.5513, 0.6322, 0.5471], ["O", 0.7079, 0.9561, 0.7906], ["O", 0.6713, 0.4928, 0.7155], ["Ca", 0.1908, 0.5016, 0.5381], ["Ca", 0.0176, 0.7719, 0.4709], ["Ca", 0.2938, 0.4504, 0.758], ["O", 0.4525, 0.4857, 0.873], ["Ca", 0.7904, 0.8211, 0.5241], ["O", 0.8373, 0.3077, 0.7842], ["Ca", 0.27, 0.0844, 0.5937], ["Ca", 0.0659, 0.4665, 0.8602], ["O", 0.893, 0.7407, 0.576], ["O", 0.3428, 0.5055, 0.9713], ["O", 0.7063, 0.5162, 0.5622], ["O", 0.2775, 0.9555, 0.9635], ["O", 0.2062, 0.1912, 0.4203], ["O", 0.6488, 0.3165, 0.8446], ["O", 0.9533, 0.7149, 0.7385], ["O", 0.5622, 0.3383, 0.6357], ["O", 0.7228, 0.942, 0.6547], ["Ca", 0.9743, 0.003, 0.8489], ["Ca", 0.0374, 0.3093, 0.4507], ["O", 0.0618, 0.4891, 0.6754], ["O", 0.4714, 0.3663, 0.7712], ["Ca", 0.6546, 0.4683, 0.8945], ["Ca", 0.3176, 0.952, 0.8421], ["O", 0.5347, 0.8026, 0.7335], ["O", 0.5014, 0.7661, 0.4956], ["O", 0.058, 0.9744, 0.4315], ["O", 0.0773, 0.1115, 0.565], ["O", 0.3228, 0.9821, 0.7229], ["Ca", 0.8787, 0.543, 0.7085], ["Ca", 0.9392, 0.0576, 0.6534], ["O", 0.2733, 0.6583, 0.7482], ["O", 0.7944, 0.2874, 0.4247], ["Sc", 0.5255, 0.9334, 0.5156], ["O", 0.0347, 0.4718, 0.5795], ["O", 0.6465, 0.1221, 0.3979], ["Sc", 0.5053, 0.7848, 0.8997], ["O", 0.7827, 0.9583, 0.9609], ["Ca", 0.1025, 0.1984, 0.9073], ["O", 0.3516, 0.4609, 0.6862], ["O", 0.1366, 0.1625, 0.6447], ["O", 0.5163, 0.9581, 0.8892], ["O", 0.927, 0.0113, 0.7164], ["O", 0.4917, 0.5429, 0.4281], ["Ca", 0.509, 0.7532, 0.4335], ["O", 0.0379, 0.8651, 0.6457], ["O", 0.5859, 0.8433, 0.5633], ["O", 0.8356, 0.1745, 0.607], ["O", 0.9575, 0.2586, 0.9567], ["Ca", 0.7249, 0.7757, 0.615], ["Ca", 0.2157, 0.6263, 0.6897], ["O", 0.6574, 0.3192, 0.9398], ["O", 0.1463, 0.007, 0.8829], ["O", 0.4387, 0.2333, 0.9511], ["O", 0.5613, 0.6376, 0.6275], ["Sc", 0.8294, 0.2938, 0.8417], ["O", 0.9635, 0.4882, 0.4223], ["O", 0.43, 0.1156, 0.8186], ["Ca", 0.3558, 0.6262, 0.8374], ["Sc", 0.8021, 0.6643, 0.8457], ["O", 0.6974, 0.6508, 0.8004], ["Sc", 0.3439, 0.8252, 0.7559], ["O", 0.1368, 0.6242, 0.3966], ["Ca", 0.6344, 0.1349, 0.6313], ["Ca", 0.5383, 0.3449, 0.6998], ["Ca", 0.1248, 0.0328, 0.7461], ["Ca", 0.045, 0.8881, 0.579], ["O", 0.811, 0.1243, 0.87], ["O", 0.1708, 0.6688, 0.4974], ["Ca", 0.3499, 0.4029, 0.9222], ["Ca", 0.26, 0.546, 0.4527], ["Ca", 0.7973, 0.0924, 0.4567], ["O", 0.9388, 0.7768, 0.8319], ["O", 0.6929, 0.0082, 0.5052], ["O", 0.8287, 0.6412, 0.6551], ["O", 0.0191, 0.2722, 0.8513], ["Ca", 0.0457, 0.2626, 0.7892], ["O", 0.4415, 0.8031, 0.8072], ["O", 0.5892, 0.1482, 0.7165], ["O", 0.6317, 0.1216, 0.9798], ["O", 0.1895, 0.515, 0.8125], ["O", 0.703, 0.7008, 0.4141], ["O", 0.2022, 0.2518, 0.7457], ["O", 0.6804, 0.7032, 0.8892], ["Ca", 0.7733, 0.534, 0.4443], ["O", 0.1958, 0.8791, 0.7869], ["O", 0.8491, 0.6601, 0.4877], ["Ca", 0.0992, 0.6921, 0.7855], ["Ca", 0.0194, 0.2751, 0.6012], ["O", 0.3365, 0.9828, 0.5025], ["Ca", 0.1076, 0.074, 0.5048], ["O", 0.4991, 0.8048, 0.9569], ["Ca", 0.241, 0.9353, 0.663], ["O", 0.2963, 0.7806, 0.4206], ["O", 0.1311, 0.6174, 0.988], ["Ca", 0.4184, 0.4894, 0.6216], ["O", 0.1476, 0.4005, 0.9131], ["Ca", 0.7888, 0.1569, 0.9311], ["Ca", 0.5261, 0.6426, 0.6927], ["O", 0.8503, 0.4897, 0.8592], ["Ca", 0.7851, 0.7548, 0.9452], ["O", 0.4304, 0.0196, 0.6339], ["Ca", 0.4117, 0.1548, 0.757], ["O", 0.8094, 0.5296, 0.9559], ["Ca", 0.2887, 0.992, 0.4386], ["O", 0.3586, 0.5944, 0.5661], ["O", 0.9376, 0.1845, 0.4907], ["O", 0.874, 0.8705, 0.399], ["Ca", 0.4631, 0.0219, 0.9486], ["O", 0.9826, 0.0688, 0.7905], ["Ca", 0.707, 0.4808, 0.6234], ["Ca", 0.8982, 0.8791, 0.7757], ["O", 0.2504, 0.8835, 0.5843], ["Ca", 0.6204, 0.0652, 0.8433], ["Ca", 0.4297, 0.8126, 0.6113], ["Ca", 0.8616, 0.1099, 0.5446], ["Ca", 0.7803, 0.1228, 0.751], ["Ca", 0.8833, 0.8256, 0.6876], ["O", 0.9937, 0.7697, 0.9548], ["O", 0.4872, 0.9635, 0.4226], ["Ca", 0.0096, 0.4651, 0.9554], ["Ca", 0.5299, 0.9651, 0.6914], ["O", 0.1789, 0.3986, 0.4843], ["O", 0.9714, 0.9201, 0.5161], ["Sc", 0.6064, 0.803, 0.7844], ["O", 0.3579, 0.3775, 0.3976], ["Ca", 0.1754, 0.8462, 0.9209], ["Ca", 0.453, 0.3177, 0.833], ["O", 0.1269, 0.1251, 0.9835], ["O", 0.3501, 0.7598, 0.6678], ["Ca", 0.1832, 0.3188, 0.6844]]}, "structure_after_r2scan": {"lattice_angstrom": [[10.88, 0.0, 0.0], [0.0, 10.88, 0.0], [0.0, 0.0, 35.394]], "sites_fractional": [["Si", 0.9949, 0.9758, 0.3896], ["Si", 0.2703, 0.2687, 0.3849], ["Si", 0.0252, 0.5277, 0.3837], ["Si", 0.2353, 0.7355, 0.3835], ["Si", 0.5337, 0.0225, 0.385], ["Si", 0.7373, 0.2386, 0.3838], ["Si", 0.4777, 0.4762, 0.3857], ["Si", 0.7758, 0.7797, 0.3849], ["Si", 0.1288, 0.3781, 0.3466], ["Si", 0.382, 0.1273, 0.3479], ["Si", 0.1246, 0.8743, 0.3462], ["Si", 0.3779, 0.6242, 0.3466], ["Si", 0.6219, 0.374, 0.3463], ["Si", 0.8862, 0.1259, 0.3497], ["Si", 0.6324, 0.8799, 0.3454], ["Si", 0.879, 0.6325, 0.3467], ["Si", 0.0024, 0.2517, 0.3085], ["Si", 0.2526, 0.0022, 0.3088], ["Si", 0.002, 0.7521, 0.3065], ["Si", 0.2521, 0.5019, 0.3072], ["Si", 0.501, 0.2495, 0.3068], ["Si", 0.758, 0.0059, 0.3079], ["Si", 0.5027, 0.7517, 0.3082], ["Si", 0.7506, 0.5023, 0.3088], ["Si", 0.125, 0.125, 0.269], ["Si", 0.375, 0.375, 0.269], ["Si", 0.125, 0.625, 0.269], ["Si", 0.375, 0.875, 0.269], ["Si", 0.625, 0.125, 0.269], ["Si", 0.875, 0.375, 0.269], ["Si", 0.625, 0.625, 0.269], ["Si", 0.875, 0.875, 0.269], ["Si", 0.0, 0.0, 0.2305], ["Si", 0.25, 0.25, 0.2305], ["Si", 0.0, 0.5, 0.2305], ["Si", 0.25, 0.75, 0.2305], ["Si", 0.5, 0.0, 0.2305], ["Si", 0.75, 0.25, 0.2305], ["Si", 0.5, 0.5, 0.2305], ["Si", 0.75, 0.75, 0.2305], ["Si", 0.125, 0.375, 0.1921], ["Si", 0.375, 0.125, 0.1921], ["Si", 0.125, 0.875, 0.1921], ["Si", 0.375, 0.625, 0.1921], ["Si", 0.625, 0.375, 0.1921], ["Si", 0.875, 0.125, 0.1921], ["Si", 0.625, 0.875, 0.1921], ["Si", 0.875, 0.625, 0.1921], ["Si", 0.0, 0.25, 0.1537], ["Si", 0.25, 0.0, 0.1537], ["Si", 0.0, 0.75, 0.1537], ["Si", 0.25, 0.5, 0.1537], ["Si", 0.5, 0.25, 0.1537], ["Si", 0.75, 0.0, 0.1537], ["Si", 0.5, 0.75, 0.1537], ["Si", 0.75, 0.5, 0.1537], ["Si", 0.125, 0.125, 0.1153], ["Si", 0.375, 0.375, 0.1153], ["Si", 0.125, 0.625, 0.1153], ["Si", 0.375, 0.875, 0.1153], ["Si", 0.625, 0.125, 0.1153], ["Si", 0.875, 0.375, 0.1153], ["Si", 0.625, 0.625, 0.1153], ["Si", 0.875, 0.875, 0.1153], ["Si", 0.9973, 0.9977, 0.077], ["Si", 0.251, 0.2467, 0.0757], ["Si", 0.9999, 0.4986, 0.076], ["Si", 0.2491, 0.7556, 0.078], ["Si", 0.4892, 0.0071, 0.0771], ["Si", 0.7452, 0.255, 0.0744], ["Si", 0.5018, 0.4965, 0.0748], ["Si", 0.7491, 0.7543, 0.0775], ["Si", 0.1238, 0.3716, 0.0362], ["Si", 0.3824, 0.1376, 0.0358], ["Si", 0.1237, 0.8754, 0.0383], ["Si", 0.3784, 0.6356, 0.0409], ["Si", 0.6215, 0.375, 0.0305], ["Si", 0.8692, 0.1203, 0.0387], ["Si", 0.6166, 0.879, 0.0411], ["Si", 0.8771, 0.633, 0.0394], ["Si", 0.0126, 0.2146, 0.9989], ["Si", 0.2305, 0.0221, 0.0032], ["Si", 0.024, 0.73, 0.9993], ["Si", 0.2422, 0.5273, 0.0045], ["Si", 0.5645, 0.2607, 0.9745], ["Si", 0.7258, 0.0099, 0.0013], ["Si", 0.5207, 0.7375, 0.0004], ["Si", 0.7387, 0.5324, 0.9994], ["O", 0.6339, 0.6415, 0.9886], ["Ca", 0.9601, 0.5866, 0.6234], ["Ca", 0.2745, 0.7378, 0.522], ["Ca", 0.6286, 0.4276, 0.7758], ["O", 0.314, 0.7623, 0.8842], ["Ca", 0.8427, 0.5021, 0.5456], ["Ca", 0.5188, 0.5904, 0.5439], ["O", 0.668, 0.9369, 0.792], ["O", 0.6319, 0.4618, 0.7121], ["Ca", 0.1529, 0.4638, 0.5386], ["Ca", 0.9862, 0.694, 0.4676], ["Ca", 0.2543, 0.4362, 0.7567], ["O", 0.4239, 0.4634, 0.8725], ["Ca", 0.7671, 0.7687, 0.5195], ["O", 0.7954, 0.2883, 0.7817], ["Ca", 0.2616, 0.02, 0.5696], ["Ca", 0.0328, 0.4615, 0.8575], ["O", 0.8565, 0.6998, 0.5745], ["O", 0.3212, 0.5002, 0.9679], ["O", 0.6651, 0.4884, 0.5704], ["O", 0.2731, 0.9575, 0.9639], ["O", 0.2142, 0.2068, 0.4221], ["O", 0.6145, 0.2864, 0.8447], ["O", 0.9105, 0.6915, 0.7385], ["O", 0.525, 0.299, 0.6361], ["O", 0.6783, 0.9125, 0.6512], ["Ca", 0.9415, 0.9753, 0.8469], ["Ca", 0.9963, 0.2681, 0.4487], ["O", 0.0214, 0.4744, 0.6779], ["O", 0.4327, 0.3481, 0.7695], ["Ca", 0.6229, 0.4464, 0.8928], ["Ca", 0.2803, 0.9334, 0.8385], ["O", 0.4967, 0.7854, 0.7317], ["O", 0.4802, 0.7318, 0.4934], ["O", 0.0639, 0.0037, 0.4294], ["O", 0.0494, 0.0572, 0.5605], ["O", 0.2813, 0.9713, 0.7194], ["Ca", 0.8416, 0.519, 0.7094], ["Ca", 0.8867, 0.0259, 0.6526], ["O", 0.2336, 0.6415, 0.7434], ["O", 0.7857, 0.2945, 0.4234], ["Sc", 0.5047, 0.8923, 0.5177], ["O", 0.0014, 0.4276, 0.5817], ["O", 0.6413, 0.125, 0.3974], ["Sc", 0.4887, 0.7786, 0.9018], ["O", 0.7752, 0.9492, 0.9622], ["Ca", 0.0663, 0.1904, 0.8997], ["O", 0.3124, 0.4435, 0.6834], ["O", 0.0701, 0.1369, 0.6509], ["O", 0.5121, 0.9502, 0.8922], ["O", 0.8736, 0.98, 0.7161], ["O", 0.5372, 0.5308, 0.4238], ["Ca", 0.504, 0.7413, 0.4316], ["O", 0.0022, 0.8366, 0.6443], ["O", 0.5456, 0.7967, 0.5642], ["O", 0.7981, 0.1327, 0.6018], ["O", 0.9525, 0.2487, 0.9574], ["Ca", 0.6831, 0.7372, 0.6129], ["Ca", 0.1748, 0.6169, 0.6854], ["O", 0.6569, 0.3138, 0.9419], ["O", 0.1149, 0.9939, 0.8807], ["O", 0.438, 0.2303, 0.9519], ["O", 0.5138, 0.605, 0.6316], ["Sc", 0.7975, 0.2798, 0.8397], ["O", 0.9788, 0.4821, 0.4252], ["O", 0.3943, 0.0981, 0.8192], ["Ca", 0.33, 0.6134, 0.8396], ["Sc", 0.7621, 0.647, 0.8436], ["O", 0.6476, 0.6316, 0.8002], ["Sc", 0.3034, 0.8094, 0.7502], ["O", 0.1333, 0.6293, 0.3988], ["Ca", 0.5916, 0.1016, 0.6233], ["Ca", 0.495, 0.3132, 0.699], ["Ca", 0.08, 0.0133, 0.7413], ["Ca", 0.013, 0.8453, 0.5766], ["O", 0.7974, 0.1139, 0.8708], ["O", 0.1499, 0.6153, 0.4933], ["Ca", 0.324, 0.3811, 0.9221], ["Ca", 0.2066, 0.4775, 0.4509], ["Ca", 0.7411, 0.0544, 0.4544], ["O", 0.9018, 0.7567, 0.8304], ["O", 0.67, 0.9655, 0.5074], ["O", 0.7899, 0.6127, 0.6554], ["O", 0.9891, 0.2707, 0.8461], ["Ca", 0.0025, 0.2407, 0.7852], ["O", 0.3958, 0.7872, 0.8037], ["O", 0.5431, 0.1192, 0.7182], ["O", 0.6291, 0.117, 0.982], ["O", 0.1644, 0.5142, 0.8125], ["O", 0.7174, 0.7206, 0.4225], ["O", 0.1634, 0.2378, 0.7443], ["O", 0.6551, 0.687, 0.8899], ["Ca", 0.7508, 0.5107, 0.4372], ["O", 0.1568, 0.8646, 0.7825], ["O", 0.8193, 0.5939, 0.49], ["Ca", 0.0656, 0.6778, 0.7832], ["Ca", 0.991, 0.2214, 0.5971], ["O", 0.3276, 0.9613, 0.5084], ["Ca", 0.0534, 0.0217, 0.4966], ["O", 0.4907, 0.7989, 0.9592], ["Ca", 0.2015, 0.9393, 0.6568], ["O", 0.2948, 0.7968, 0.4208], ["O", 0.1213, 0.6135, 0.9901], ["Ca", 0.3862, 0.448, 0.6195], ["O", 0.1227, 0.3887, 0.9088], ["Ca", 0.7786, 0.1471, 0.9322], ["Ca", 0.472, 0.6162, 0.6937], ["O", 0.8112, 0.4724, 0.8565], ["Ca", 0.7763, 0.7451, 0.9445], ["O", 0.3887, 0.9937, 0.6231], ["Ca", 0.3677, 0.1329, 0.7567], ["O", 0.8115, 0.5284, 0.959], ["Ca", 0.2916, 0.003, 0.4399], ["O", 0.3289, 0.5498, 0.5637], ["O", 0.8882, 0.1371, 0.4873], ["O", 0.8748, 0.8856, 0.4016], ["Ca", 0.4601, 0.0187, 0.9504], ["O", 0.9458, 0.0475, 0.7889], ["Ca", 0.6641, 0.4539, 0.6316], ["Ca", 0.8561, 0.8602, 0.7734], ["O", 0.216, 0.8264, 0.5768], ["Ca", 0.5927, 0.0578, 0.8442], ["Ca", 0.3863, 0.7705, 0.6104], ["Ca", 0.8235, 0.0634, 0.5423], ["Ca", 0.7304, 0.0984, 0.7499], ["Ca", 0.8433, 0.7951, 0.6858], ["O", 0.9857, 0.7673, 0.9561], ["O", 0.4959, 0.9657, 0.4259], ["Ca", 0.0055, 0.4564, 0.9556], ["Ca", 0.4867, 0.9393, 0.6876], ["O", 0.1277, 0.3462, 0.4892], ["O", 0.9483, 0.8558, 0.5095], ["Sc", 0.5628, 0.7875, 0.7832], ["O", 0.3627, 0.3841, 0.3997], ["Ca", 0.1631, 0.8477, 0.923], ["Ca", 0.4187, 0.3, 0.8315], ["O", 0.1246, 0.1212, 0.9876], ["O", 0.3135, 0.7585, 0.6697], ["Ca", 0.1364, 0.3023, 0.6832]]}, "definitions": "The barrier for holes is the channel's valence edge less the insulator's, and that for electrons is the insulator's conduction edge less the channel's. By our own rule, the glass's valence edge passes over one filled level for every 20 anions, which in oxides usually puts it 0.2 to 0.7 eV under the highest, and with nitrogen can put it further. Its conduction edge passes over up to as many empty levels that are spread over fewer than ten atoms.", "run_times": ["r²SCAN and HSE06 on the channel's crystal in our DFT code (8 atoms): 26 s on 16 vCPUs (Intel Xeon).", "melt, quench and vibrations of the glass with PET-MAD, 6 runs (115 atoms): 2,684 to 2,909 s each on 4 vCPUs (AMD EPYC).", "r²SCAN relaxation of the glass in our DFT code, 6 runs (115 atoms): 146 to 559 s each on 16 vCPUs (AMD EPYC, Intel Xeon).", "levels of the glass in our DFT code, once with HSE06 and twice with dielectric-dependent PBE0, 6 runs (115 atoms): 338 to 557 s each on 16 vCPUs (AMD EPYC, Intel Xeon).", "melt and quench of the insulator on the channel with PET-MAD, 10 runs (227 atoms): 669 to 2,847 s each on 16 vCPUs (AMD EPYC, Intel Xeon).", "r²SCAN relaxation of the stack in our DFT code, 10 runs (227 atoms): 162 to 442 s each on 16 vCPUs (AMD EPYC, Intel Xeon)."]}